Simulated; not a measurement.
{"material": "amorphous SiO₂/largely crystalline HfO₂ with an oxide layer of 50% Al and 50% Ti, at 3.6×10¹⁴ cations/cm²", "family": "thinner and thicker dipole layers between amorphous silica and largely crystalline hafnia", "design": {"dopant": "Al", "codopant": "Ti", "share": 50, "cations": 4}, "added_cations_1e14_per_cm2": {"Al": 1.81, "Ti": 1.81}, "method": "Learned potentials made this structure. NEP89 quenched the two films, and PET-MAD relaxed them, and then, with every mass set to 25 u, melted the middle of the stack at 5000 K, held it at 3200 K for 4.5 ps, cooled it to 1400 K in 9 ps and then to 100 K, and relaxed it. r²SCAN at 500 eV (PAW, Γ point, dipole correction) then relaxed it for up to 12 steps, towards 0.12 eV/Å. Atoms tagged 0 stayed where the potentials put them, and those tagged 2 moved as one body. The undoped stacks' and crystalline oxides' values were calculated beforehand in the DFT code, with the same PAW files. A threshold shift is the vacuum step of a blank, which is the same stack with a layer of HfO₂, less this stack's. The blank's layer has as many cations as this one. What HSE06 adds to the blank is taken from a blank with eight. No cell was tested for whether bonds still join the silica to the hafnia.", "check_against_measurements": "At this dose the method failed its check. With La, Al and Y, mean shifts from the blank were 0.165 V off, where predicting no shift gives 0.166, though the three came out in the measured order. From the stack with no layer, which wasn't the check's zero, they were 0.05 V off. The measured values were interpolated or scaled from other doses, and the other elements and quantities are unchecked at this one. Measured with Al alone, in other stacks: +40 mV for each 10¹⁴/cm² (Suarez-Segovia et al., IEEE Electron Device Letters), and +0.12 V for 0.56 nm of its oxide (Zheng et al., IEEE Transactions on Electron Devices, 2022). Measured with Ti alone, in other stacks: about +0.25 V for 1 nm of its oxide (Maeng et al., Applied Physics Letters 96, 082905, 2010).", "limits": "There is no silicon channel, gate metal or fixed charge, and the layer was put at the interface by hand. The potentials have no explicit long-range electrostatics. PET-MAD's energies favour large dipoles more than r²SCAN's do, so it probably exaggerates differences between layers. The slab's free faces can set its gap. The melt's height is fixed by an assumed volume for each oxide, which the added thickness mostly repeats.", "note": "This is one small glass. Its step scatters from glass to glass by 0.6 to 1.2 V, depending on the layer, so only the mean of many is a prediction. A state's shares are as the DFT code divides it among the atoms, and another division would give other shares.", "zero_of_the_shifts": "The blank only adds HfO₂ to HfO₂, which should shift nothing, yet its vacuum step lies 0.21 ± 0.05 V from that of the stack with no layer, for an unknown cause. So the zero of these shifts is unsure by about that much, and those from the blank were mostly more negative than the measured ones.", "threshold_shift_of_all_cells_V": {"mean": 0.027, "standard_error": 0.071, "cells": 127, "mean_from_the_stack_with_no_layer": 0.244}, "r2SCAN": {"vacuum_step_hafnia_less_silica_eV": -2.198, "slab_gap_eV": 3.591, "highest_filled_state_shares": {"O": 0.94, "Si": 0.02, "Hf": 0.02, "Al": 0.0, "Ti": 0.01}, "lowest_empty_state_shares": {"O": 0.23, "Si": 0.0, "Hf": 0.11, "Al": 0.0, "Ti": 0.66}, "threshold_shift_V": 0.207, "largest_force_left_eV_per_angstrom": 1.134, "dopants": {"Al": {"effective_coordination_number": 4.41, "oxygen_bond_angstrom": 1.82, "share_of_its_oxygens_on_Si": 0.22, "share_of_its_oxygens_on_Hf": 0.67}, "Ti": {"effective_coordination_number": 4.24, "oxygen_bond_angstrom": 1.865, "share_of_its_oxygens_on_Si": 0.0, "share_of_its_oxygens_on_Hf": 0.89}}, "Si_O_Si_bridges": 45, "oxygens_on_one_Si": 6, "O_O_bonds": 0}, "structure_from_the_learned_potentials": {"cell_angstrom": [10.5, 10.5, 28.0], "elements": "O O O Si O O O Si Si Si O O O O Si O O O O O O O O O O Si Si O O O Si Si O Si O O Si O O O Si Si Si O Si O O Si O O O O O O O O Si O Si O O Si Si O Si O Si Si O Si O O O Hf O O Hf O O Hf O O O Hf O O Hf Hf Hf O O Hf Hf O O O Hf Hf O O O O O O O Hf O Hf Hf Hf O O O O O O O Hf O O Hf O O Hf O Hf O O O Hf Hf O Hf O O O O O O O O Hf Hf O O Al O O Ti Ti O Al O O O", "tags": "10011101101011011000001010011010111000100000101001110010001011000011011122122111111212222111221121222212211112121222111122112111111121211222212111111111111", "positions_angstrom": [[8.972, 9.836, 12.224], [8.244, 7.063, 5.363], [1.873, 1.411, 7.183], [3.039, 5.356, 11.493], [0.465, 8.064, 12.256], [2.569, 6.352, 10.303], [1.326, 9.439, 7.452], [7.308, 6.516, 10.982], [9.94, 2.61, 9.874], [7.905, 9.722, 8.659], [5.787, 2.884, 12.721], [9.821, 8.393, 6.642], [8.648, 7.301, 11.403], [2.08, 2.928, 13.085], [4.308, 3.884, 6.572], [2.782, 0.857, 11.715], [5.585, 3.586, 10.307], [9.495, 9.501, 8.988], [7.973, 9.884, 5.448], [5.726, 4.216, 5.848], [7.394, 2.097, 5.716], [3.8, 10.243, 7.677], [8.507, 1.695, 13.491], [7.485, 3.846, 7.765], [7.44, 5.977, 9.464], [7.238, 3.66, 6.152], [0.405, 1.994, 6.932], [0.873, 2.593, 10.654], [7.062, 5.179, 11.907], [1.698, 5.361, 7.919], [6.094, 9.221, 11.202], [2.68, 9.256, 8.3], [3.04, 3.953, 10.59], [3.157, 9.892, 11.15], [9.009, 1.649, 10.832], [7.784, 0.582, 7.778], [1.443, 4.853, 6.388], [3.001, 4.612, 5.878], [4.53, 5.244, 12.122], [8.394, 4.509, 5.374], [8.338, 4.94, 8.623], [3.43, 1.327, 7.572], [1.965, 6.646, 8.858], [0.536, 7.417, 8.915], [9.387, 8.292, 12.46], [4.382, 4.26, 8.176], [9.276, 4.1, 9.688], [0.031, 8.687, 8.044], [7.431, 8.528, 7.62], [2.282, 9.664, 9.815], [4.703, 9.877, 10.725], [6.286, 9.632, 12.779], [0.649, 3.451, 6.295], [0.347, 5.81, 5.585], [7.122, 9.765, 10.056], [4.195, 2.248, 6.485], [9.213, 5.822, 5.9], [9.158, 5.789, 7.527], [5.752, 4.205, 11.803], [9.852, 1.128, 6.052], [2.214, 6.093, 12.727], [1.552, 1.902, 11.983], [8.248, 0.815, 6.224], [3.086, 7.684, 8.239], [8.273, 8.459, 6.205], [10.147, 2.132, 8.327], [1.88, 7.697, 12.923], [4.171, 3.406, 9.539], [3.798, 1.894, 9.044], [9.29, 0.927, 12.301], [2.979, 8.648, 12.174], [6.089, 7.588, 11.09], [9.148, 0.986, 20.361], [5.225, 9.823, 21.062], [2.214, 2.192, 18.034], [3.951, 2.68, 22.259], [5.424, 6.144, 20.749], [4.125, 2.694, 14.959], [9.668, 7.749, 19.684], [0.464, 1.032, 17.032], [8.155, 9.52, 18.306], [8.651, 4.684, 17.621], [7.764, 7.365, 16.766], [2.844, 7.706, 22.005], [7.323, 1.984, 17.918], [1.056, 4.356, 20.566], [5.318, 2.61, 20.719], [7.778, 0.944, 21.897], [0.387, 6.352, 20.549], [4.88, 2.548, 18.67], [2.668, 9.689, 17.538], [7.062, 5.961, 17.929], [2.604, 4.359, 21.868], [3.405, 9.661, 22.454], [8.903, 3.738, 20.07], [7.312, 6.719, 19.804], [10.486, 2.554, 20.826], [5.487, 1.541, 14.076], [6.023, 8.092, 21.551], [6.873, 5.931, 22.246], [3.81, 4.263, 20.223], [6.338, 4.329, 20.342], [9.527, 2.362, 16.35], [8.738, 9.464, 21.859], [1.15, 8.301, 21.096], [9.578, 8.532, 17.303], [1.261, 3.974, 15.542], [3.635, 0.878, 18.301], [5.764, 8.77, 14.623], [7.999, 7.565, 21.42], [3.706, 4.408, 16.955], [9.147, 2.613, 22.378], [1.947, 8.216, 14.464], [1.473, 2.689, 22.431], [1.574, 6.115, 22.31], [1.128, 0.697, 20.89], [1.891, 1.098, 15.515], [6.653, 0.077, 17.652], [5.114, 9.605, 18.809], [5.157, 6.442, 18.558], [10.235, 9.794, 20.297], [3.878, 7.733, 20.347], [4.28, 10.305, 14.286], [5.267, 3.183, 16.724], [6.162, 0.0, 22.637], [2.541, 4.407, 18.435], [2.334, 6.528, 18.684], [6.376, 6.943, 14.357], [8.967, 7.786, 13.927], [3.79, 7.847, 18.181], [8.145, 6.376, 14.969], [10.147, 9.919, 16.079], [7.91, 4.257, 21.744], [8.88, 4.481, 14.862], [6.441, 0.882, 20.332], [6.829, 9.923, 15.766], [6.329, 4.83, 16.513], [6.672, 2.696, 22.227], [9.303, 5.989, 21.756], [3.828, 0.884, 20.383], [4.029, 5.972, 22.268], [2.814, 9.663, 15.462], [2.703, 1.08, 22.03], [4.865, 0.946, 16.758], [10.1, 6.653, 16.216], [8.467, 2.731, 14.909], [4.305, 8.306, 16.138], [0.283, 9.902, 18.433], [10.404, 4.822, 16.364], [8.793, 2.975, 18.258], [0.375, 0.989, 12.627], [2.319, 2.777, 14.801], [10.38, 2.178, 18.698], [0.626, 4.763, 18.02], [6.75, 2.394, 15.327]]}, "structure_after_r2SCAN": {"cell_angstrom": [10.5, 10.5, 28.0], "elements": "O O O Si O O O Si Si Si O O O O Si O O O O O O O O O O Si Si O O O Si Si O Si O O Si O O O Si Si Si O Si O O Si O O O O O O O O Si O Si O O Si Si O Si O Si Si O Si O O O Hf O O Hf O O Hf O O O Hf O O Hf Hf Hf O O Hf Hf O O O Hf Hf O O O O O O O Hf O Hf Hf Hf O O O O O O O Hf O O Hf O O Hf O Hf O O O Hf Hf O Hf O O O O O O O O Hf Hf O O Al O O Ti Ti O Al O O O", "tags": "10011101101011011000001010011010111000100000101001110010001011000011011122122111111212222111221121222212211112121222111122112111111121211222212111111111111", "positions_angstrom": [[9.015, 9.698, 12.05], [8.244, 7.063, 5.363], [1.873, 1.411, 7.183], [3.048, 5.304, 11.459], [0.485, 7.919, 12.022], [2.575, 6.31, 10.284], [1.326, 9.439, 7.452], [7.264, 6.538, 10.876], [9.933, 2.605, 9.867], [7.905, 9.722, 8.659], [5.871, 2.98, 12.728], [9.821, 8.393, 6.642], [8.675, 7.26, 11.119], [1.97, 2.877, 13.232], [4.308, 3.884, 6.572], [2.645, 0.79, 11.836], [5.61, 3.564, 10.285], [9.495, 9.501, 8.988], [7.973, 9.884, 5.448], [5.726, 4.216, 5.848], [7.394, 2.097, 5.716], [3.8, 10.243, 7.677], [8.169, 1.436, 13.231], [7.485, 3.846, 7.765], [7.314, 5.94, 9.379], [7.238, 3.66, 6.152], [0.405, 1.994, 6.932], [0.814, 2.598, 10.746], [7.103, 5.226, 11.862], [1.698, 5.361, 7.919], [6.092, 9.294, 11.202], [2.68, 9.256, 8.3], [3.049, 3.892, 10.597], [3.106, 9.883, 11.18], [8.998, 1.551, 10.704], [7.784, 0.582, 7.778], [1.443, 4.853, 6.388], [3.001, 4.612, 5.878], [4.565, 5.284, 12.022], [8.394, 4.509, 5.374], [8.338, 4.94, 8.623], [3.43, 1.327, 7.572], [1.965, 6.646, 8.858], [0.536, 7.417, 8.915], [9.423, 8.155, 12.242], [4.382, 4.26, 8.176], [9.257, 4.1, 9.7], [0.031, 8.687, 8.044], [7.431, 8.528, 7.62], [2.302, 9.701, 9.802], [4.684, 9.996, 10.849], [6.335, 9.782, 12.752], [0.649, 3.451, 6.295], [0.347, 5.81, 5.585], [7.073, 9.823, 10.02], [4.195, 2.248, 6.485], [9.213, 5.822, 5.9], [9.158, 5.789, 7.527], [5.788, 4.236, 11.76], [9.852, 1.128, 6.052], [2.201, 5.986, 12.691], [1.441, 1.894, 12.103], [8.248, 0.815, 6.224], [3.086, 7.684, 8.239], [8.273, 8.459, 6.205], [10.147, 2.132, 8.327], [1.845, 7.59, 12.797], [4.191, 3.395, 9.533], [3.798, 1.894, 9.044], [9.198, 0.799, 12.154], [2.957, 8.531, 12.06], [6.097, 7.663, 11.092], [8.646, 0.306, 20.095], [4.723, 9.142, 20.796], [1.675, 1.614, 18.067], [3.449, 2.0, 21.994], [4.922, 5.463, 20.483], [4.068, 1.971, 14.628], [9.181, 7.082, 19.484], [0.039, 0.587, 16.787], [7.761, 8.928, 18.356], [8.223, 4.243, 17.392], [7.343, 6.866, 16.393], [2.342, 7.025, 21.74], [6.871, 1.502, 17.696], [0.554, 3.676, 20.301], [4.816, 1.93, 20.453], [7.276, 0.263, 21.632], [-0.115, 5.672, 20.283], [4.44, 1.83, 18.41], [2.31, 9.077, 17.298], [6.634, 5.472, 17.586], [2.102, 3.679, 21.603], [2.903, 8.98, 22.189], [8.426, 3.104, 19.814], [6.848, 6.013, 19.535], [9.984, 1.874, 20.56], [5.57, 1.155, 13.513], [5.521, 7.411, 21.285], [6.371, 5.25, 21.981], [3.308, 3.583, 19.958], [5.836, 3.648, 20.076], [9.192, 2.056, 16.135], [8.236, 8.784, 21.594], [0.648, 7.62, 20.831], [9.07, 8.181, 16.969], [0.884, 3.649, 15.502], [3.098, 0.297, 18.123], [5.688, 8.471, 14.647], [7.497, 6.884, 21.155], [3.12, 3.283, 16.47], [8.645, 1.933, 22.113], [1.792, 8.129, 14.31], [0.971, 2.009, 22.166], [1.072, 5.434, 22.044], [0.626, 0.017, 20.625], [1.696, 0.787, 15.515], [6.253, -0.467, 17.741], [4.703, 8.929, 18.669], [4.75, 5.866, 18.276], [9.733, 9.113, 20.032], [3.376, 7.053, 20.082], [4.327, 9.916, 14.087], [5.006, 2.372, 16.43], [5.66, -0.68, 22.371], [2.096, 3.765, 18.097], [2.099, 5.84, 18.142], [6.286, 6.73, 13.991], [8.973, 7.535, 13.663], [3.411, 7.274, 17.881], [8.038, 6.09, 14.554], [9.54, 9.664, 15.818], [7.408, 3.576, 21.479], [8.528, 4.131, 14.653], [5.939, 0.202, 20.067], [6.785, 9.436, 15.895], [5.79, 4.143, 16.443], [6.17, 2.015, 21.962], [8.801, 5.309, 21.491], [3.326, 0.204, 20.118], [3.527, 5.291, 22.002], [2.83, 9.489, 15.306], [2.201, 0.399, 21.764], [4.421, 0.168, 16.607], [9.727, 6.273, 16.019], [8.167, 2.385, 14.694], [4.194, 7.882, 15.91], [-0.136, 9.309, 18.156], [9.992, 4.416, 16.243], [8.349, 2.503, 17.99], [0.206, 1.018, 12.701], [2.304, 2.582, 14.97], [9.837, 1.554, 18.452], [0.137, 4.284, 17.966], [6.543, 1.742, 15.123]]}, "run_times": ["melt and quench of 2 cells with the learned potential PET-MAD, 64 runs (155 atoms): 1,878 to 4,129 s each on 4 vCPUs (AMD EPYC, Intel Xeon).", "r²SCAN relaxation, 128 runs (155 atoms): 105 to 705 s each on 16 vCPUs (AMD EPYC, Intel Xeon).", "HSE06 single point, 4 runs (155 atoms): 358 to 824 s each on 16 vCPUs (AMD EPYC, Intel Xeon)."]}